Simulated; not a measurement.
{"formula": "KTaP2O6(P2O7)", "space_group": "P2_12_12_1", "property": "point defect", "of": {"defect": "interstitial Ta"}, "method": {"name": "r²SCAN supercell at one k-point, searched from several starting structures in PBEsol, corrected for its size, and set against HSE06's band edges", "program": "VASP 6.6.1, with our DFT code for the band edges and the permittivity, and pydefect 0.10.1 for the correction"}, "notes": ["Charges from +3 to −1 were calculated, in a supercell of 152 atoms whose images lie 11.0 Å apart. There, at one mean-value k-point, away from Γ, VASP relaxed 14 defect structures with PBEsol, and then, with r²SCAN, the best at each charge that the defect held. A relaxation stops, often at its first step in the second functional, once it is predicted to gain under 4 meV more in the first or 8 meV in the second, and that gain is counted. One that runs out of steps may have up to 50 meV left. The size correction (after Kumagai and Oba) uses a static permittivity of 6.5 to 8.0 by axis.", "The band edges are HSE06's, by our DFT code, 5.4 eV apart. Aligned by the mean electrostatic potential, HSE06's valence-band top lies 0.82 eV below r²SCAN's, and its conduction-band bottom 0.31 eV above r²SCAN's, whose gap is 4.29 eV with the supercell's settings. These values leave out spin–orbit coupling, which narrows the ground state's gap by 0.11 eV. Unless it is said below, a deep level stays put while those edges move, so its depth changes by that edge's shift.", "Each charge's spin was chosen at a k-point that splits degenerate levels, and in PBEsol unless another came close there, so a higher one may be the true one. Only its likeliest places were calculated, so a lower one may have been missed. Only the nearest neighbours are listed, so longer bonds may be left out.", "The remaining notes are on the crystal's structure and ground state.", "In a wide-gap oxide of Ti, V, Nb, Ta, Mo or W, the gap in r²SCAN is typically 0 to 15% below the measured edge of absorption, by our tests.", "With spin–orbit coupling a gap in r²SCAN is usually too narrow, so it needn't be nearer the real one than the gap without."], "caution": "Some of these results are doubtful; see the notes after them.", "structure": {"cell": {"a": 7.072, "b": 8.453, "c": 17.972}, "sites": [["K", "4a", 0.2402, 0.2006, 0.024], ["Ta", "4a", 0.2273, 0.7812, 0.7906], ["P", "4a", 0.0587, 0.7868, 0.073], ["P", "4a", 0.0803, 0.3921, 0.5729], ["P", "4a", 0.0992, 0.8418, 0.3207], ["P", "4a", 0.0984, 0.4005, 0.8344], ["O", "4a", 0.0083, 0.2688, 0.5119], ["O", "4a", 0.0052, 0.8328, 0.8542], ["O", "4a", 0.042, 0.557, 0.5543], ["O", "4a", 0.0523, 0.8414, 0.4], ["O", "4a", 0.0683, 0.3005, 0.2317], ["O", "4a", 0.0833, 0.8321, 0.7022], ["O", "4a", 0.0989, 0.399, 0.9158], ["O", "4a", 0.1168, 0.2394, 0.3828], ["O", "4a", 0.1346, 0.563, 0.7976], ["O", "4a", 0.15, 0.9361, 0.0919], ["O", "4a", 0.185, 0.9974, 0.2905], ["O", "4a", 0.1978, 0.6384, 0.0787], ["O", "4a", 0.2436, 0.7075, 0.2961]], "relaxed_in": "r²SCAN", "starting_structure": "a calculated one from the Materials Project"}, "values": {"stable_charges": null, "transition_levels": null, "formation_energy_with_fermi_level_at_valence_band_top_eV": null, "formation_energy_with_fermi_level_in_mid_gap_eV": null}, "ground_state": {"method": "r²SCAN", "program": "our DFT code", "energy_above_hull_meV_per_atom": 0, "magnetic_order": "none"}, "notes_on_the_results": {"notes": ["The defect's levels aren't settled, since at a charge of +3 the whole cell rearranged. Started from the same rearrangement, the perfect supercell gains nothing that matters in PBEsol, so the rearrangement is the defect's own, and reaches too far for this cell.", "The study goes on without counting those runs of the defect, so none of the numbers below is settled. As the Fermi level rises through the gap, the defect's charge goes from +3 to +2, then +1, then 0, then −1. (+3/+2) lies 2.70 eV above the valence-band top and 2.73 eV below the conduction-band bottom. (+2/+1) lies 3.26 eV above the valence-band top and 2.17 eV below the conduction-band bottom. (+1/0) lies 4.03 eV above the valence-band top and 1.40 eV below the conduction-band bottom. (0/−1) lies 5.02 eV above the valence-band top and 0.42 eV below the conduction-band bottom.", "At a charge of +3, it has 6 O at 1.99 to 2.38 Å and 1 P at 2.35 Å, and 6 O atoms have moved 0.8 to 1.0 Å off their sites. At a charge of +2, with one unpaired electron and 80% of the atoms' spin on two Ta, it has 6 O at 2.05 to 2.31 Å and 1 P at 2.32 Å, and 4 O atoms have moved 0.9 to 1.2 Å off their sites. At a charge of +1, it has 5 O at 1.97 to 2.29 Å and 1 P at 2.35 Å, and 4 O atoms have moved 1.1 to 1.4 Å off their sites. At a charge of 0, with one unpaired electron and 89% of the atoms' spin on one Ta, it has 4 O at 2.00 to 2.30 Å, and 5 O atoms have moved 0.9 to 1.3 Å off their sites. At a charge of −1, it has 6 O at 2.06 to 2.44 Å and 1 P at 2.39 Å, and 6 O atoms have moved 0.9 to 1.2 Å off their sites.", "Formation energy, not settled: 5.42 eV with the Fermi level in mid-gap (−2.71 eV at the valence-band top and 6.86 eV at the conduction-band bottom), under the conditions of growth that favour the defect most, with a chemical potential, counted from the element at 0 K, of −4.26 eV for Ta, in equilibrium with elemental P, solid TaO(PO₄) from the Materials Project and solid KTa(PO₄)₂ from the Materials Project. Under the conditions that favour it least, it costs 5.83 eV more. Where the energy is below zero, the defect would form until it had moved the Fermi level.", "At a charge of +3 the defect can capture an electron from the conduction-band bottom, which frees 2.73 eV. Its luminescence isn't settled, since its levels aren't, so these numbers are only for information. The atoms then move, by 6.2 amu^½ Å in mass-weighted distance, and give 1.04 eV to phonons, so the emission peaks at 1.70 eV. Of that relaxation, 0.27 eV is the correction for the cell's size, mostly for the ions' polarisation beyond it. The motion and its forces are only those within the cell. By the forces that set off that motion, the phonons' mean energy is 77 meV, and so the Huang–Rhys factor is 14. That makes the band 0.66 eV wide at half its height in the cold, and 0.70 eV at 300 K. The two states' parabolas cross 0.69 eV up, which is the classical barrier to capture without light. Any error in HSE06's gap passes into these energies.", "At a charge of +3 at least one starting structure didn't settle, or rearranged the whole cell, and is left out. Where Ta has a partly filled d or f shell, its levels are less sure, since r²SCAN misplaces such a shell.", "These further numbers aren't settled. Another state at a charge of +3 isn't counted, since the whole cell rearranged. If it is counted, then by r²SCAN's own states, at +3, +2, +1, 0 and −1, (+3/+2) lies 2.47 eV below the conduction-band bottom. The formation energy in mid-gap is then 5.17 eV, under the conditions of growth that favour the defect most.", "The remaining notes are on the crystal's structure and ground state.", "The ground state's band edges weren't searched for again with spin–orbit coupling, so its gap with that may be too wide."], "on_the_method": {"known_error": "This sort of defect wasn't checked systematically, but donors' levels deeper than 0.1 eV were 0.4 eV from measured ones on average, and anion vacancies' 0.6 eV; formation energies were 0.5 eV off for Schottky and Frenkel pairs, nearly all in halides, and a like calculation of neutral oxygen vacancies was 0.8 eV off."}}, "run_times": {"this_property": ["Our DFT code, HSE06 single point with band energies (76 atoms, 9 k-points, bands at 1 k-point): 7.1 min on 32 vCPUs (AMD EPYC).", "Our DFT code, r²SCAN single point with band energies (76 atoms, 16 k-points, bands at 4 k-points): 94 s on 16 vCPUs (Intel Xeon).", "Our DFT code, r²SCAN DFPT Γ-point phonons, permittivity and Born charges with their ground state (76 atoms, 8 k-points, further k-points of its own for the field's response): 23 min on 16 vCPUs (Intel Xeon).", "pydefect, finite-size charge corrections, 18 runs: 2 to 3 s each on 4 vCPUs (Intel Xeon), summing to 37 s.", "Its runs, timed or not, include those on the perfect crystal, and any on an element, but not those behind its hull of competing phases."]}}